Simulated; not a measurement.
{"formula": "CuI", "space_group": "P6_3mc", "property": "piezoelectric response", "method": {"name": "r²SCAN+rVV10, from the Berry phases and stresses of strained cells, the Born charges and the vibrations at Γ, at 0 K, with the response to a field in r²SCAN", "program": "dft", "known_error": "In our tests of r²SCAN on three crystals like wurtzite, d₃₃ was 2 to 20% from the measured one, and a soft crystal's coefficients, or those whose electrons' and atoms' parts largely cancel, can be much further off."}, "notes": ["The coefficients are the independent ones of one domain, in Voigt's notation, with x along a and y in the plane of a and b. e is for a held strain, and d for a free crystal. Both change sign in the inverted crystal.", "The values leave out spin–orbit coupling.", "The remaining notes are on the crystal's structure and ground state.", "r²SCAN binds monovalent Cu in halides too weakly against divalent Cu and the metal, by 0.3 to 0.5 eV for each Cu atom in our tests against measurement. So it makes the real CuCl, CuBr and CuI unstable, and halides with less Cu too stable.", "r²SCAN+rVV10 puts Cu's and Ag's filled d levels too high, so such a compound's gap is typically 1 to 2 eV too narrow, and can close.", "With spin–orbit coupling a gap in r²SCAN+rVV10 is usually too narrow, so it needn't be nearer the real one than the gap without."], "caution": "Some of these results are doubtful; see the notes after them.", "values": {"largest_longitudinal_e_C_per_m2": 0.1, "largest_longitudinal_d_pC_per_N": 2.2, "largest_shear_d_pC_per_N": 3.6, "size_of_hydrostatic_d_pC_per_N": 0.5, "largest_longitudinal_g_mV_m_per_N": 36.1, "largest_thickness_coupling_k2_percent": 0.2, "largest_shear_thickness_coupling_k2_percent": 0.5, "largest_clamped_film_e31f_C_per_m2": 0.11, "largest_harvesting_figure_GPa": 0.22, "e_C_per_m2": {"e15": -0.04, "e31": -0.08, "e33": 0.1}, "d_pC_per_N": {"d15": -3.5, "d31": -1.4, "d33": 2.2}, "elastic_constants_GPa": {"C11": 68.3, "C12": 39.1, "C13": 31.7, "C33": 85.5, "C44": 12.7}}, "structure": {"cell": {"a": 4.212, "c": 6.958}, "sites": [["Cu", "2b", "1/3", "2/3", 0], ["I", "2b", "1/3", "2/3", 0.3711]], "relaxed_in": "r²SCAN+rVV10", "starting_structure": "a calculated one from the Materials Project"}, "ground_state": {"method": "r²SCAN+rVV10", "program": "dft", "energy_above_hull_meV_per_atom": 28, "magnetic_order": "none"}, "notes_on_the_results": {"notes": ["The longitudinal e is largest in size along c, at +0.10 C/m². Of that, −0.37 comes from the electrons with the atoms held, and +0.47 from the atoms' shifts, which follow the vibration at 143 cm⁻¹ (67% Cu and 33% I, by kinetic energy).", "A plate's most nearly longitudinal thickness vibration has a coupling k² of up to 0.2%, with the plate's normal along c. Along it, the static permittivity with the cell held is 6.8, and the stiffness against stretching is 85 GPa. A shear thickness vibration's k² is up to 0.5%, with the normal along any direction 32° from c. Its motion is along (x, y, z) = (0.92, 0.00, −0.40) if the normal lies between x and z, with an e of 0.07 C/m² in size and a stiffness at zero field of 19.5 GPa. The static permittivity along that normal is 6.8.", "In a film that its substrate holds in the plane, the transverse coefficient e₃₁,f, which is the charge on its faces for a stretch in the plane, is up to 0.11 C/m² in size, with the film's normal along c. With that normal, e₃₁,f is −0.11 C/m² for any stretch in the plane. Of the −0.11, +0.31 comes from the electrons with the atoms held, and −0.42 from the atoms' shifts, which follow the vibration at 143 cm⁻¹ (67% Cu and 33% I, by kinetic energy). The harvesting figure e₃₁,f²/ε is up to 0.22 GPa, with the normal along c, where the film's relative permittivity is 6.8.", "In size, the largest longitudinal d is 2.2 pC/N, along c. The largest voltage coefficient g of a plate with electrodes on its faces, which is d over the free crystal's permittivity, both along its normal, is 36.1 mV m/N, along c. The largest shear coefficient of any cut is 3.6 pC/N in size, with the field along any direction 30° from c, and the shear in a plane that contains the field. The hydrostatic coefficient, which is the polarisation that an equal pressure on all sides gives, is 0.5 pC/N in size. For a field along the polar axis, in whichever sense gives the larger result, the least of the three principal strain coefficients is −1.4 pC/N.", "The electrons' and the atoms' parts largely cancel, so e and the figures that follow from it are rough.", "The remaining notes are on the crystal's structure and ground state.", "Another structure of this formula, one from the Materials Project in space group P3m1, lies 14 meV per atom below the crystal."]}, "run_times": {"this_property": ["r²SCAN+rVV10 finite-difference Γ-point phonons with their ground state (4 atoms, 196 k-points): 32 s on 4 vCPUs (AMD EPYC).", "r²SCAN DFPT permittivity and Born charges with their ground state (4 atoms, 196 k-points, further k-points of its own for the field's response): 34 s on 4 vCPUs (AMD EPYC).", "r²SCAN+rVV10 single point with Berry-phase polarisation, 5 runs (4 atoms, 320 k-points): 8 to 18 s each on 4 vCPUs (AMD EPYC), summing to 58 s.", "Together these used 8.3 vCPU-minutes."]}}